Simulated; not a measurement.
{"formula": "Ba", "space_group": "Im-3m", "property": "Bader charges", "method": {"name": "r²SCAN, with Bader's analysis of the density", "program": "our DFT code", "known_error": "In our tests on over 100 crystals, our DFT code's and VASP's mean charges of an element differed by 0.01 e in the median, and by about 0.3 e at most, in perchlorates, where our DFT code's match a calculation with all the electrons."}, "notes": ["A Bader charge is not an oxidation state: in a salt it's usually smaller, and in an alloy it also counts how the atoms share the space.", "Our own script averages the atoms' charges, and gives any maximum of the density on a bond between two like atoms of a non-metal or metalloid to those atoms.", "Electrons between the atoms, as in an electride, count as an atom's unless the density has a maximum there."], "structure": {"cell": {"a": 5.067}, "sites": [["Ba", "2a", 0, 0, 0]], "relaxed_in": "r²SCAN", "starting_structure": "a measured one from the Crystallography Open Database"}, "values": {"mean_charges_e": {"Ba": 0.0}, "mean_basin_volumes_Å3": {"Ba": 65.0}}, "ground_state": {"method": "r²SCAN", "program": "our DFT code", "energy_above_hull_meV_per_atom": 0, "magnetic_order": "none"}, "run_times": {"this_property": ["Our DFT code, r²SCAN single point with Bader charges (1 atom, 15×15×15 k-mesh): 2 s on 4 vCPUs (AMD EPYC)."]}}